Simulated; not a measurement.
{"formula": "Sc2IrPt", "space_group": "Fm-3m", "property": "Mössbauer parameters", "of": {"nucleus": "193Ir"}, "method": {"name": "r²SCAN", "program": "dft", "known_error": "In our tests its isomer shifts missed 7 measured ones by 0.12 mm/s on average, of a range of 2.5, but none was in an alloy."}, "notes": ["The parameters are for atoms at rest. They are calculated with harder PAW data than usual. Velocities are for the γ ray of 73 keV.", "The isomer shift is against Ir metal, from the density at the nucleus by a straight line that is fitted to the measured shifts of 7 sites. So few sites make the known error itself unsure, and five of them are complex ions, which we calculated in salts of our own choice.", "The values leave out spin–orbit coupling."], "caution": "The crystal's structure or ground state is in some doubt; see the notes after the results.", "values": {"sites": {"Ir": {"isomer_shift_mm_per_s": 1.67, "quadrupole_splitting_mm_per_s": 0}}}, "structure": {"cell": {"a": 6.499}, "sites": [["Sc", "8c", 0.25, 0.25, 0.25], ["Ir", "4a", 0, 0, 0], ["Pt", "4b", 0.5, 0.5, 0.5]], "relaxed_in": "r²SCAN", "starting_structure": "a calculated one from the Alexandria database"}, "ground_state": {"method": "r²SCAN", "program": "dft", "energy_above_hull_meV_per_atom": 35, "magnetic_order": "none"}, "notes_on_the_results": {"notes": ["By Löwdin's projections, Ir's d orbitals hold 8.18 electrons. These counts move charge from anions to cations, so they compare only between sites with like neighbours, and to about 0.03 electron.", "The remaining notes are on the crystal's structure and ground state.", "Another structure of this formula, one from Alexandria in space group P4/mmm, lies 21 meV per atom below the crystal."]}, "run_times": {"this_property": ["r²SCAN single point with electric field gradients, 2 runs (4 atoms, 800 eV cutoff): 32 s (18×18×18 k-mesh) and 91 s (24×24×24 k-mesh) on 4 vCPUs (Intel Xeon).", "r²SCAN single point (4 atoms, 15×15×15 k-mesh): 12 s on 4 vCPUs (Intel Xeon).", "Together these used 9.0 vCPU-minutes."]}}